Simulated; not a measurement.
{"formula": "Rb3ZnCl5", "space_group": "I4/mcm", "property": "spin–orbit splittings at the band edges", "method": {"name": "r²SCAN with spin–orbit coupling", "program": "dft", "known_error": "In our tests on 11 semiconductors with no atom heavier than tellurium, r²SCAN's split-off energies were typically 5% under the measured ones (in Carrier and Wei, arXiv:cond-mat/0403409), while its gaps are usually too narrow, and its spin splittings have had only one test against measurement (Sakano et al., arXiv:1205.3005)."}, "notes": ["The bands, and so the gap, were made self-consistent with spin–orbit coupling, with no atom moved.", "The crystal has an inversion, which with time reversal keeps every level twofold, so no band's spins are split.", "Coordinates of k are in the reciprocal axes of the conventional cell.", "The remaining notes are on the crystal's structure and ground state.", "The gap of a halide in r²SCAN+rVV10 is typically 25 to 35% too narrow, by our tests."], "structure": {"cell": {"a": 8.656, "c": 14.056}, "sites": [["Rb", "4a", 0, 0, 0.25], ["Rb", "8h", 0.159, 0.659, 0], ["Zn", "4b", 0, 0.5, 0.25], ["Cl", "4c", 0, 0, 0], ["Cl", "16l", 0.1469, 0.6469, 0.3467]], "relaxed_in": "r²SCAN+rVV10", "starting_structure": "a calculated one from the Alexandria database"}, "values": {"r²SCAN_gap_without_the_coupling_eV": 5.03, "r²SCAN_gap_with_the_coupling_eV": 5.02, "valence_top_at": "zone-boundary point k = (0, 0, 1)", "conduction_bottom_at": "Γ", "valence_spin_splitting_meV": 0, "valence_spin_splitting_coefficient_α_eV_Å": 0, "conduction_spin_splitting_meV": 0, "conduction_spin_splitting_coefficient_α_eV_Å": 0}, "ground_state": {"method": "r²SCAN+rVV10", "program": "dft", "energy_above_hull_meV_per_atom": 0, "magnetic_order": "none"}, "notes_on_the_results": {"notes": ["Without the coupling, the valence edge at the zone-boundary point k = (0, 0, 1) has three levels within 92 meV. With it, the second pair of levels there lies 68 meV lower than the first, and the third 127 meV lower. The closest fit to one threefold level has a split-off energy of 70 meV. That doesn't count as a value, since without the coupling another level lies only 98 meV beyond them, and may be among those pairs.", "Without the coupling, the conduction edge isn't a threefold level that lies clear of the other bands, so it gets no split-off energy."]}, "run_times": {"this_property": ["r²SCAN single point, 2 runs (18 atoms): 6 s (16 k-points) and 19 s (75 k-points) on 4 vCPUs (Intel Xeon).", "r²SCAN single point with band energies, 2 runs (18 atoms, 16 k-points): 10 s (bands at 37 k-points) and 17 s (bands at 26 k-points) on 16 vCPUs (Intel Xeon).", "r²SCAN+SOC single point with band energies (18 atoms, 16 k-points, with a search for the band edges over many further k-points): 15 s on 16 vCPUs (AMD EPYC).", "Together these used 13 vCPU-minutes."]}}